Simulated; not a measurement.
{"formula": "Fe3Ge", "space_group": "Pm-3m", "property": "optical response and colour of a metal", "method": {"name": "r²SCAN", "program": "dft", "known_error": "In our tests on 21 metals, its reflectance near 633 nm missed the measured one by 4 percentage points in the median, but by 19 to 28 in copper, TiN and AuAl₂, and in an earlier test by 38 in VN."}, "notes": ["The spectrum is that of independent particles, without local fields or spin–orbit coupling. The free electrons' damping isn't calculated, but taken as 0.1 eV. The transitions between bands are smeared by 0.1 eV, and their lifetimes, which would smooth peaks and dips, are left out.", "A reflectance is a flat surface's at normal incidence, and the colour is that of its mirror reflection in daylight. They and ε are means over polarisations. The film is free-standing and has that mean ε, and the sunlight is AM1.5G. The sphere is far smaller than the wavelength, and a value for a range is a mean over photon energy.", "These are the figures of the magnetic order that is given, and can change much with that order. The plasma energy and colour can be far off if the moments are false.", "The lowest plasmon is taken as the first energy at which ε₁ rises through zero with an ε₂ under 2, or under 5 if that zero is sharp. The strongest peak of energy loss can lie far higher. Over 8 eV ε₁ often grazes zero, so the plasmon can be many eV wide, and another zero could have counted. Its energy hasn't been tested against measurement.", "The remaining notes are on the crystal's structure and ground state.", "r²SCAN can give a metal moments that are too large, or that the real one lacks, and can choose the wrong order."], "caution": "The crystal's structure or ground state is in some doubt; see the notes after the results.", "values": {"unscreened_plasma_energy_of_free_electrons_eV": 5.4, "lowest_plasmon_eV": 18.64, "interband_onset_eV": null, "reflectance_percent": {"450 nm": 50, "550 nm": 60, "633 nm": 63, "650 nm": 63}, "permittivity_at_633_nm": {"ε1": -7.6, "ε2": 23}, "interband_ε2": {"0.5 eV": 45, "0.75 eV": 39, "1 eV": 31, "1.25 eV": 26, "1.5 eV": 22, "2 eV": 22, "3 eV": 11, "5 eV": 8.1}, "plasmonic_quality_−ε1/ε2_at_633_nm": 0.33, "colour_CIELAB": {"L*": 82, "a*": -1, "b*": 8, "C*": 8}, "sunlight_absorbed_by_an_opaque_piece_percent": 38, "daylight_through_a_10_nm_film_percent": 23, "absorption_of_a_small_sphere_in_water_um2_per_um3": {"400 to 700 nm": 18, "700 to 1350 nm": 5.2}, "mean_interband_ε2_from_800_to_2500_nm": 32}, "structure": {"cell": {"a": 3.663}, "sites": [["Fe", "3c", 0, 0.5, 0.5], ["Ge", "1a", 0, 0, 0]], "relaxed_in": "r²SCAN", "starting_structure": "a calculated one from the Materials Project"}, "ground_state": {"method": "r²SCAN", "program": "dft", "energy_above_hull_meV_per_atom": 0, "magnetic_order": "ferromagnetic"}, "notes_on_the_results": {"notes": ["The mean ε₁ first rises through zero at 3.93 eV, but with an ε₂ of 7.8 that is too damped to count as a plasmon. The lowest zero that is sharp, or has little loss, is the plasmon at 18.64 eV.", "Up to 8 eV, the mean ε₂ of the transitions between bands has a local peak of 9.3 at 4.7 eV. It is already over 1 at 0.3 eV, the lowest energy that is looked at, so no onset is given. A clear window, in which it stays under 1 just above the plasmon, is looked for only where the plasmon lies under 5 eV.", "Between 0.5 and 5 eV, a small sphere of it in water absorbs with its most prominent peak at 3.80 eV, where its cross-section for each volume is 46 μm² per μm³ and ε is −0.80 + 7.9i. By 5 eV that cross-section has risen further, to 57. The sphere's plasmon needs ε₁ near −3.5 and a small ε₂.", "The remaining notes are on the crystal's structure and ground state.", "Only estimates put some other structures of this formula higher, so one may still be lower. They rest partly on a stored DFT result in the DFT code's r²SCAN, and partly on a structure that a learned potential relaxed, and DFT didn't."]}, "run_times": {"this_property": ["r²SCAN single point with independent-particle optics (4 atoms, 4,394 k-points, 32 empty bands, spin-polarised): 8.8 min on 4 vCPUs (Intel Xeon)."]}}